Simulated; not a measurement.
{"formula": "Na", "space_group": "Im-3m", "property": "the elastic constants, and the bulk, shear and Young's moduli", "method": {"name": "small strains, starting from the crystal as relaxed in revPBE+D3", "program": "our DFT code", "run_in": "revPBE+D3", "as_run": ["Our DFT code strained the relaxed crystal, in revPBE+D3."], "in_general": "The cell is strained slightly along each independent direction, its atoms are relaxed, and the elastic constants are read from the stresses, in the ground state's own method and magnetic order. The moduli are Hill's means for a dense polycrystal at 0 K. They say how a perfect crystal gives at first, and nothing of when it yields or breaks. Our DFT code, VASP or ABINIT gives the forces and stresses, and our own scripts fit the constants to them. Outside our DFT code they also relax the atoms, and they correct VASP's stress for its cutoff."}, "notes": ["Our DFT code strained the relaxed crystal, in revPBE+D3."], "caution": "Some of these results are doubtful; see the notes after them.", "values": {"bulk_modulus_in_GPa": 9, "shear_modulus_in_GPa": 3, "Young's_modulus_in_GPa": 9}, "structure": {"cell": {"a": 4.072}, "sites": [["Na", "2a", 0, 0, 0]], "relaxed_in": "revPBE+D3", "starting_structure": "a measured one from the Crystallography Open Database"}, "notes_on_the_results": {"notes": ["Elastic constants in GPa (atoms relaxed under strains of about 2%): C₁₁ = 10.2, C₁₂ = 8.1, C₄₄ = 7.3.", "A polycrystal, by Hill's mean: bulk modulus 8.8 GPa, shear modulus 3.4 GPa, Young's modulus 9.1 GPa, Poisson's ratio 0.33. The crystal is so anisotropic that the mean is only a rough guide, since Reuss's and Voigt's bounds put the shear modulus between 2.1 and 4.8 GPa."]}, "run_times": {"this_calculation": ["Our DFT code, revPBE+D3 relaxation in a fixed cell for the elastic constants, 2 runs (1 atom, 23×23×23 k-mesh, 1 step): 4 to 6 s each on 4 vCPUs (AMD EPYC)."]}}